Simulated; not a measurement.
{"material": "perovskite SrTiO₃ with 1 Zn for Ti and 2 Nb for Ti in 4 formula units, in the lowest arrangement found, stress-free", "wanted": "its permittivity, soft modes and gap, as a capacitor's dielectric", "series": ["perovskite SrTiO₃ with 1 M for Ti and 2 Nb for Ti in 4 formula units, in the lowest arrangement found, stress-free: M changes", "perovskite SrTiO₃ with n times 1 Zn for Ti and 2 Nb for Ti, in the lowest arrangement found, stress-free: the share changes", "perovskite SrTiO₃ with 1 Zn for Ti in 4 formula units, made neutral, in the lowest arrangement found, stress-free: what makes it neutral changes", "perovskite SrTiO₃ with 1 Zn for Ti and 2 M for Ti in 4 formula units, in the lowest arrangement found, stress-free: M changes"], "method": "Plane-wave PAW DFT in VASP 6.6.1 (a patched build, r10), at 0 K and without spin, in a neutral periodic cell, Sr₄TiZnNb₂O₁₂. It has a cutoff of 600 eV, mostly the GW potentials, a correction for Pulay stress, and 16 k-points, moved a quarter of a step off Γ. The learned potential PET-MAD relaxed all 3 distinct arrangements of the added and missing atoms. It then searched for distortions from 40 shaken starts, and PBEsol relaxed its lowest 3 minima and went on from the lowest. Each functional relaxed the atoms and the lattice itself, and went on downhill wherever a vibration at Γ was unstable, alone or with a strain, whose stiffness was taken from the learned potential. So only distortions with this cell's period were tried. Force constants are by central differences: along all 57 directions in PBEsol, and along the soft and polar ones (15 in r²SCAN+rVV10 and 21 in the LDA) in the others, with PBEsol's between the rest. Optical permittivities and Born charges are by perturbation theory, which VASP doesn't have for meta-GGAs. So each permittivity that is labelled r²SCAN+rVV10 has that functional's structure and forces, but PBEsol's optical part and Born charges on that structure. For fields of 1 MV/cm, the atoms are relaxed at fixed strain under the field's forces on their zero-field Born charges, with the symmetry that the field leaves. Gaps are on a finer mesh through Γ. A hybrid's is for the r²SCAN+rVV10 structure, as PBEsol's gap there plus the hybrid's change from it on a coarse mesh. The dielectric-dependent hybrid is PBE0 with its share of exact exchange set to 1 over PBEsol's mean optical permittivity there. In r²SCAN+rVV10 the force on an atom of Zn has a numerical ripple as it crosses the real-space grid. That was measured by sliding the whole crystal rigidly, at one k-point, and taken off the force constants, though some of it remains in the structure and in the values in a field. ", "definitions": "Permittivities are relative and at fixed strain, for one domain with classical ions at 0 K, and have no part from moving walls, hopping defects or carriers. a, b and c are the conventional axes of the ideal perovskite structure, as this cell deforms them. Where it shears them, values along a, b and c are along the three perpendicular directions that lie nearest to them. A mean is a third of the trace. A numerical range is for every force constant being 0.1 eV/Å² stiffer or softer, and a permittivity is given as over a value where a direction that carries a dipole is too flat to resolve. The permittivity between two fields is the change in electric displacement over the change in field, each applied to the relaxed cell. An axis's soft mode is the lowest transverse vibration that gives at least a tenth of the ions' permittivity along it, or else the one that gives most. Where several give about a tenth, a slight change in the forces can change which that is. A negative frequency is an imaginary one. A polar distortion is one that allows a polarisation which the ions on their ideal sites wouldn't, and may be only a dopant's off-centring. Shifts are from the nearest ideal sites, less the anions' mean shift. Their polarisation has no part from the electrons, and includes that of the atoms that move around a dopant or vacancy, which isn't ferroelectricity. Space groups hold within 0.012 Å, and coordinations are Hoppe's effective ones. A cell's framework is the bonds of the cations on Ti's sites, up to 1.3 times each one's mean length. The cell counts as its phase while it keeps most of the ideal framework's bonds, gains few others, and keeps roughly its shape, so it may be tilted, distorted, or rebuilt around a dopant.", "known_errors": ["Against measurements, where the first method is judged by marks that were set beforehand. In these checks alone, a cell with any polar distortion counts as having a 1/ε of 0, since none of the measured crystals is ferroelectric.", "1/ε of titanates and KTaO₃ at room temperature, in r²SCAN+rVV10, PBEsol and the LDA: 5 values are off by a mean 46%, 61% and 32%, or with signs −43%, −61% and −12% (mark 20%). That misses. Scored again afterwards, with each polar cell's own permittivity: 5 values are off by a mean 36%, 42% and 32%, or with signs −33%, −41% and −12%.", "1/ε of rutile, titanates and BaZrO₃ under 50 K, in r²SCAN+rVV10, PBEsol and the LDA: 6 values are off by a mean 32%, 49% and 31%, or with signs −27%, −49% and −2.7% (mark 20%). That misses.", "1/ε between undoped oxides or their axes, in r²SCAN+rVV10, PBEsol and the LDA: 20 changes are off by 23%, 24% and 26% of their mean size (mark 50%); the sign is right in 20, 20 and 20 of 20 (mark 80%). That passes. Scored again afterwards, with each polar cell's own permittivity: 20 changes are off by 24%, 26% and 26% of their mean size; the sign is right in 20, 19 and 20 of 20.", "1/ε with doping or alloying, in rutile, perovskites and MgO, where Al in rutile has only a sign, in r²SCAN+rVV10, PBEsol and the LDA: 7 changes are off by 132%, 122% and 136% of their mean size (mark 50%); the sign is right in 8, 5 and 7 of 10 (mark 80%). That misses. Scored again afterwards, with each polar cell's own permittivity: 7 changes are off by 62%, 72% and 63% of their mean size; the sign is right in 8, 6 and 7 of 10.", "Whether a crystal, alloy or strained film is ferroelectric when cold, in r²SCAN+rVV10, PBEsol and the LDA: it's right in 17, 15 and 17 of 19 (mark 80%). That passes.", "SrTiO₃'s permittivity between ±1 MV/cm at room temperature, from a fit that is probably extrapolated, and which of two directions in rutile a field lowers more, in r²SCAN+rVV10, PBEsol and the LDA: 1 value is off by 39%, 54% and 17%, or with signs 39%, 54% and 17% (mark 30%); the sign is right in 1, 1 and 1 of 1 (mark 100%). That misses.", "Undoped oxides' soft modes at room temperature, in r²SCAN+rVV10, PBEsol and the LDA: 11 values are off by a mean 17%, 27% and 15%, or with signs −14%, −27% and −9% (mark 15%). That misses.", "Undoped oxides' lattice constants at room temperature, in r²SCAN+rVV10, PBEsol and the LDA: 12 values are off by a mean 0.2%, 0.3% and 1.2%, or with signs −0.2%, −0.3% and −1.2% (mark 0.5%). That passes.", "Undoped oxides' optical permittivity, which for the first method is PBEsol's on its structure, in r²SCAN+rVV10, PBEsol and the LDA: 7 values are off by a mean 15%, 16% and 15%, or with signs 15%, 16% and 15% (mark 10%). That misses.", "Undoped oxides' gaps, mostly optical ones, in HSE06, the dielectric-dependent hybrid, r²SCAN+rVV10, PBEsol and the LDA: 18 values are off by a mean 8%, 6%, 29%, 42% and 40%, or with signs −2.6%, 3.0%, −29%, −42% and −40% (mark 10%); 11 changes are off by 38%, 20%, 38%, 48% and 43% of their mean size (mark 50%); the sign is right in 10, 11, 10, 9 and 10 of 11 (mark 80%). That passes.", "Undoped SrTiO₃ is slightly ferroelectric here in r²SCAN+rVV10 and PBEsol, but not in the LDA, so a change that undoes this can raise its permittivity. The real crystal isn't polar even when cold, because of its ions' quantum motion, which is left out here.", "A ferroelectric cell's permittivity is that of one frozen domain. So a dopant or strain that makes it more polar can lower it here, and yet raise it at room temperature, by bringing the Curie point nearer. No such permittivity has a check against measurements.", "A finer k-mesh moved a soft mode's force constant by up to 0.1 eV/Å² in rutile, anatase and SrTiO₃, which is about 3% of a permittivity of 100, and 30% of one of 1,000. Equivalent axes can differ by as much. Four cases were repeated whole on finer meshes, which moved their gaps by under 1%.", "In the first 63 repeats in Quantum ESPRESSO, with other potentials, PBEsol's 1/ε differed by a median 3%. Soft crystals differed more: KTaO₃'s permittivity was about 330 here and 2,500 there, and BaO's 109 and 75.", "A doped cell is one arrangement, and not an average over them. So the arrangement, and the cell's shape, can decide the sign of a change, and of a trend with the share.", "The learned potential slightly favours polar forms. Of the first 135 cells that were searched again from another seed, two ended lower, by 1 and 4 meV per formula unit. "], "doubts": ["Some of these results are doubtful; see the notes after them."], "static_permittivity_along_a_b_c": {"r²SCAN+rVV10": [63.7, 52.7, 321], "PBEsol": [69.1, 49.8, 145], "LDA": [174, 100, 298]}, "mean_static_permittivity": {"r²SCAN+rVV10": 146, "PBEsol": 87.9, "LDA": 191}, "principal_static_permittivities": {"r²SCAN+rVV10": [48.3, 65.2, 324], "PBEsol": [48.7, 68.9, 146], "LDA": [97.7, 177, 298]}, "optical_permittivity_along_a_b_c": {"PBEsol on the r²SCAN+rVV10 structure": [5.26, 5.24, 5.29], "PBEsol": [5.26, 5.23, 5.28], "LDA": [5.41, 5.37, 5.38]}, "along c (the most polarisable axis in PBEsol)": {"static_permittivity's_numerical_range": {"r²SCAN+rVV10": [254, 560], "PBEsol": [129, 171], "LDA": [249, 374]}, "permittivity_between_fields_of_±1_MV_per_cm": {"r²SCAN+rVV10": 148, "PBEsol": 156, "LDA": 127}, "polarisation_gained_in_each_field_uC_per_cm2": {"r²SCAN+rVV10": [17.64, 8.41], "PBEsol": [20.51, 6.89], "LDA": [12.71, 9.54]}, "energy_stored_in_each_field_J_per_cm3": {"r²SCAN+rVV10": [3.14, 3.27], "PBEsol": [4.18, 2.95], "LDA": [4.29, 3.58]}}, "soft_mode_along_a_b_c_per_cm": {"r²SCAN+rVV10": [56, 188, 39], "PBEsol": [60, 189, 73], "LDA": [57, 84, 54]}, "its_share_of_the_ions'_permittivity": {"r²SCAN+rVV10": [0.16, 0.22, 0.2], "PBEsol": [0.2, 0.27, 0.39], "LDA": [0.53, 0.27, 0.89]}, "the_cell's_lowest_and_highest_optical_vibration_per_cm": {"PBEsol": [48, 813]}, "gap_eV": {"r²SCAN+rVV10": 1.87, "PBEsol": 1.56, "LDA": 1.18, "HSE06": 3.12, "dielectric-dependent hybrid": 3.3}, "dielectric-dependent_hybrid's_share_of_exact_exchange": 0.19, "space_group": {"r²SCAN+rVV10": "P1, with a polar distortion", "PBEsol": "P1, with a polar distortion", "LDA": "P1, with a polar distortion"}, "a_b_c_A": {"r²SCAN+rVV10": [3.976, 3.985, 3.957], "PBEsol": [3.968, 3.978, 3.955], "LDA": [3.93, 3.929, 3.919]}, "angles_deg": {"r²SCAN+rVV10": [90.0, 90.1, 89.8], "PBEsol": [90.0, 90.1, 89.9], "LDA": [90.0, 90.2, 89.8]}, "volume_per_formula_unit_A3": {"r²SCAN+rVV10": 62.68, "PBEsol": 62.41, "LDA": 60.51}, "mean_polar_shift_of_Ti_along_a_b_c_A": {"r²SCAN+rVV10": [-0.08, 0.099, -0.036], "PBEsol": [-0.078, 0.106, -0.053], "LDA": [-0.039, 0.063, -0.012]}, "polarisation_of_the_ions'_shifts_by_formal_charges_uC_per_cm2": {"r²SCAN+rVV10": 12.0, "PBEsol": 12.9, "LDA": 6.8}, "mean_angle_at_the_anions_that_join_octahedra_deg": {"r²SCAN+rVV10": 164.6, "PBEsol": 163.1, "LDA": 162.7}, "what_explains_them_in_r²SCAN+rVV10": {"by_element": {"Sr": {"mean_bond_A": 2.725, "shortest_bond_A": 2.528, "coordination": 10.0, "largest_shift_A": 0.17, "mean_PBEsol_born_charge_along_a_b_c_e": [2.58, 2.59, 2.55]}, "Nb": {"mean_bond_A": 1.973, "shortest_bond_A": 1.92, "coordination": 5.7, "largest_shift_A": 0.12, "mean_PBEsol_born_charge_along_a_b_c_e": [6.9, 6.88, 6.94]}, "Ti": {"mean_bond_A": 1.952, "shortest_bond_A": 1.883, "coordination": 5.7, "largest_shift_A": 0.13, "mean_PBEsol_born_charge_along_a_b_c_e": [6.62, 6.49, 6.78]}, "Zn": {"mean_bond_A": 2.068, "shortest_bond_A": 2.046, "coordination": 6.0, "largest_shift_A": 0.03, "mean_PBEsol_born_charge_along_a_b_c_e": [2.94, 2.95, 2.96]}, "O": {"largest_shift_A": 0.32, "mean_PBEsol_born_charge_along_a_b_c_e": [-2.81, -2.8, -2.82]}}, "framework's_bonds": {"ideal": 24, "lost": 0, "new": 0}, "valence_edge": {"over_the_mean_potential_at_the_oxygen_cores_eV": 122.74, "elements'_shares": {"O": 0.71, "Zn": 0.25}}, "conduction_edge": {"over_the_mean_potential_at_the_oxygen_cores_eV": 124.61, "elements'_shares": {"Ti": 0.52, "Nb": 0.36, "O": 0.1}}}, "changes": {"from": "perovskite SrTiO₃, stress-free", "1000 over the mean static permittivity": {"r²SCAN+rVV10": 5.4, "PBEsol": 8.3, "LDA": 3.7, "methods_agree_on_the_sign": "yes"}, "the permittivity between fields of ±1 MV/cm along the most polarisable axis": {"r²SCAN+rVV10": -91.0, "PBEsol": -111.0, "LDA": -68.0, "methods_agree_on_the_sign": "yes"}, "the gap, in eV": {"r²SCAN+rVV10": -0.51, "PBEsol": -0.56, "LDA": -0.8, "HSE06": -0.37, "dielectric-dependent hybrid": -0.12, "methods_agree_on_the_sign": "yes"}}, "r²SCAN+rVV10_structure": {"cell_A": [[3.982, 3.991, -0.004], [3.969, -3.978, -0.002], [0.006, 0.002, -7.914]], "fractional_positions": {"Sr": "0.9986 0.9878 0.5112; 0.0012 0.0045 0.9902; 0.5038 0.4810 0.5119; 0.4971 0.4994 0.9897", "Nb": "0.9993 0.5006 0.7535; 0.4995 0.9841 0.2498", "Ti": "0.0023 0.4825 0.2537", "Zn": "0.5000 0.9993 0.7499", "O": "0.0517 0.5105 0.4930; 0.9483 0.4984 0.0052; 0.2547 0.2707 0.7736; 0.4456 0.0145 0.4885; 0.2568 0.2705 0.2228; 0.5539 0.0155 0.0105; 0.2302 0.7579 0.7759; 0.2361 0.7640 0.2194; 0.7718 0.2440 0.7213; 0.7432 0.7307 0.7243; 0.7676 0.2452 0.2794; 0.7384 0.7388 0.2763"}}, "notes_on_the_results": {"doubts": ["In r²SCAN+rVV10 and the LDA a vibration that carries a dipole is so soft that the static permittivity along c (the most polarisable axis in PBEsol) is uncertain by more than 20%.", "In r²SCAN+rVV10, PBEsol and the LDA a field of 1 MV/cm seems to switch the cell to another polarisation or form, which may even lie slightly lower, so the permittivity between the fields includes that jump, and may not be reversible.", "In r²SCAN+rVV10, PBEsol and the LDA the cell is polar, so its permittivity may be a frozen ferroelectric's, and far from that at room temperature."]}, "run_times": ["a search with the learned potential PET-MAD (20 atoms): 118 s on 16 vCPUs (Intel Xeon).", "PBEsol relaxation in VASP, 4 runs (20 atoms): 249 to 350 s each on 16 vCPUs (AMD EPYC, Intel Xeon).", "PBEsol forces on displaced atoms in VASP, 7 runs (20 atoms): 876 to 1,329 s each on 16 vCPUs (AMD EPYC).", "r²SCAN+rVV10 relaxation in VASP, 2 runs (20 atoms): 888 to 1,215 s each on 16 vCPUs (AMD EPYC).", "PBEsol permittivity and Born charges by perturbation theory in VASP, 2 runs (20 atoms): 727 to 839 s each on 16 vCPUs (AMD EPYC).", "r²SCAN+rVV10 forces on displaced atoms in VASP, 6 runs (20 atoms): 583 to 1,088 s each on 16 vCPUs (AMD EPYC).", "r²SCAN+rVV10 forces on a crystal that slides across the grid in VASP (20 atoms): 863 s on 16 vCPUs (AMD EPYC).", "r²SCAN+rVV10 relaxation under constant forces in VASP, 4 runs (20 atoms): 846 to 1,306 s each on 16 vCPUs (AMD EPYC).", "r²SCAN+rVV10 levels on a fine mesh in VASP (20 atoms): 396 s on 16 vCPUs (AMD EPYC).", "PBEsol relaxation under constant forces in VASP, 2 runs (20 atoms): 307 to 470 s each on 16 vCPUs (Intel Xeon).", "PBEsol levels on a fine mesh in VASP, 2 runs (20 atoms): 206 s each on 16 vCPUs (AMD EPYC).", "LDA relaxation in VASP (20 atoms): 411 s on 16 vCPUs (AMD EPYC).", "LDA forces on displaced atoms in VASP, 3 runs (20 atoms): 789 to 905 s each on 16 vCPUs (AMD EPYC).", "LDA permittivity and Born charges by perturbation theory in VASP (20 atoms): 1,247 s on 16 vCPUs (Intel Xeon).", "LDA relaxation under constant forces in VASP, 2 runs (20 atoms): 270 to 311 s each on 16 vCPUs (AMD EPYC, Intel Xeon).", "LDA levels on a fine mesh in VASP (20 atoms): 191 s on 16 vCPUs (AMD EPYC).", "HSE06 single point in VASP (20 atoms): 545 s on 32 vCPUs (AMD EPYC).", "dielectric-dependent hybrid single point in VASP (20 atoms): 686 s on 32 vCPUs (AMD EPYC)."]}